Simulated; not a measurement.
{"formula": "BaSb2F12", "space_group": "P-1", "property": "band gap under pressure", "method": {"name": "r²SCAN+rVV10, from cells of slightly less and more volume with the shape and atoms relaxed, at 0 K", "program": "dft", "known_error": "In our tests of r²SCAN on nine mostly stiff crystals without moments, the gap's dE/d ln V was on average 1.0 eV from the measured one and its dE/dP 7 meV per GPa, though a soft crystal's error per GPa can be many times that."}, "notes": ["Its molecules, chains or layers are only weakly bound to one another, so the modulus, and any slope per GPa, is rough.", "The slopes leave out spin–orbit coupling, which can change them.", "The remaining notes are on the crystal's structure and ground state.", "The gap of a halide in r²SCAN+rVV10 is typically 25 to 35% too narrow, by our tests."], "caution": "Some of these results are doubtful; see the notes after them.", "structure": {"cell": {"a": 4.916, "b": 4.924, "c": 8.864, "alpha": 101.96, "beta": 91.98, "gamma": 96.94}, "sites": [["Ba", "1a", 0, 0, 0], ["Sb", "2i", 0.4023, 0.3105, 0.7181], ["F", "2i", 0.1253, 0.4637, 0.8501], ["F", "2i", 0.1724, 0.9657, 0.7027], ["F", "2i", 0.2405, 0.4017, 0.547], ["F", "2i", 0.3116, 0.8524, 0.3812], ["F", "2i", 0.3781, 0.336, 0.2176], ["F", "2i", 0.4593, 0.7797, 0.092]], "relaxed_in": "r²SCAN+rVV10", "starting_structure": "a calculated one from the Materials Project"}, "values": {"gap_slope_with_pressure_meV_per_GPa": -5.8, "gap_slope_with_log_volume_eV": 0.16, "least_direct_gap_slope_with_log_volume_eV": 0.16, "hydrostatic_bulk_modulus_GPa": 27.5}, "ground_state": {"method": "r²SCAN+rVV10", "program": "dft", "energy_above_hull_meV_per_atom": 0, "band_gap_eV": 5.88, "band_gap_with_spin_orbit_eV": 5.88, "magnetic_order": "none"}, "notes_on_the_results": {"notes": ["With 2% less and more volume (steps of 0.02 in ln V), and the shape and atoms relaxed, the pressure changes by +0.60 and −0.50 GPa, which is a bulk modulus of 27.5 GPa. Each 1% of volume changes a by 0.30%, b by 0.30% and c by 0.38%, and the angles too.", "The r²SCAN+rVV10 gap changes by −2 meV when squeezed and by +4 meV when stretched, so dE/d ln V is 0.16 eV and dE/dP is −5.8 meV per GPa.", "The gap stays direct, so the least direct gap has nearly the same slope.", "A slope of under 1 eV in the volume is within the method's error, so even its sign is unsure.", "The remaining notes are on the crystal's structure and ground state.", "The crystal's relaxation began in space group P1 with 15 atoms in the primitive cell, and ended within 0.03 Å of the higher symmetry of space group P-1."]}, "run_times": {"this_property": ["r²SCAN+rVV10 relaxation in a fixed cell, 11 runs (15 atoms, 192 k-points): from 13 s (1 step) to 29 s (6 steps) on 16 vCPUs (AMD EPYC), summing to 3.9 min.", "r²SCAN+rVV10 single point with band energies, 3 runs (15 atoms, 48 k-points, bands at 52 k-points): 7 to 8 s each on 16 vCPUs (AMD EPYC), summing to 22 s.", "Together these used 69 vCPU-minutes."]}}